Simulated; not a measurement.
{"formula": "La4Mg3Pd", "space_group": "P4/mmm", "property": "plasma frequency and Fermi velocity", "method": {"name": "r²SCAN", "program": "The DFT code and BoltzTraP2 26.3.1", "known_error": "In our tests on 28 metals, its plasma frequencies missed the measured ones by 13% in the median and were mostly too high, most of all in the magnets Fe and FeSn, at 1.7 and 2.6 times the measured."}, "notes": ["BoltzTraP2 interpolated the bands from 598 irreducible k-points. The sums over the Fermi surface are at 300 K, without spin–orbit coupling. The plasma frequency is Drude's, unscreened. All electrons are taken to have one mean free path λ, which isn't calculated. Correlations that make electrons heavier are left out."], "structure": {"cell": {"a": 3.886, "c": 15.681}, "sites": [["La", "2g", 0, 0, 0.1292], ["La", "2g", 0, 0, 0.3945], ["Mg", "1c", 0.5, 0.5, 0], ["Mg", "2h", 0.5, 0.5, 0.2585], ["Pd", "1d", 0.5, 0.5, 0.5]], "relaxed_in": "r²SCAN", "starting_structure": "a calculated one from the Alexandria database"}, "values": {"plasma_frequency_eV": 3.09, "rms_fermi_velocity_1e5_m_per_s": 3.61, "resistivity_times_mean_free_path_1e-16_ohm_m2": 21.1, "lowest_plasma_frequency_eV": 3.0, "highest_plasma_frequency_eV": 3.14, "resistivity_times_mean_free_path_along_best_axis_1e-16_ohm_m2": 19.6, "resistivity_times_mean_free_path_along_worst_axis_1e-16_ohm_m2": 24.8}, "ground_state": {"method": "r²SCAN", "program": "dft", "energy_above_hull_meV_per_atom": 38, "magnetic_order": "none"}, "notes_on_the_results": {"notes": ["The plasma frequency is 3.14 eV in the ab plane and 3.00 along c, with a root mean square of 3.09. On their own k-mesh, these sums have 0.83 states per eV and atom at the Fermi level.", "The resistivity times λ is 19.6 × 10⁻¹⁶ Ω m² in the ab plane and 24.8 along c, with a harmonic mean of 21.1."]}, "run_times": {"this_property": ["r²SCAN single point with band energies, 2 runs (8 atoms, 196 k-points): 19 s (bands at 44 k-points) and 21 s (bands at 98 k-points) on 4 vCPUs (AMD EPYC).", "r²SCAN single point with band energies, 5 runs (8 atoms, 196 k-points): from 10 s (bands at 225 k-points) to 18 s (bands at 598 k-points) on 16 vCPUs (AMD EPYC), summing to 72 s.", "BoltzTraP2, band interpolation and Boltzmann transport, 4 runs (8 atoms): from 3 s (7 bands, 44 irreducible k-points) to 5 s (8 bands, 98 irreducible k-points) on 4 vCPUs, summing to 15 s.", "Together these used 23 vCPU-minutes."]}}